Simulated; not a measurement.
{"formula": "RbDyS2", "space_group": "R-3m", "property": "point defect", "of": {"defect": "interstitial H"}, "method": {"name": "DD-RSH-CAM supercell at one k-point, with the atoms held where r²SCAN+rVV10 left them after a search in PBEsol, and corrected for its size", "program": "VASP 6.6.1, with our DFT code for the band gap and the permittivities, and pydefect 0.10.1 for the correction", "known_error": "Hydrogen's levels were 0.13 eV from measured ones on average in eight semiconductors, though in wide gaps it came out deep where a shallow state is also seen."}, "notes": ["Charges from +1 to −1 were calculated, in a supercell of 48 atoms whose images lie 11.3 Å apart. There, at one mean-value k-point, away from Γ, VASP relaxed ten defect structures with PBEsol, and then, with r²SCAN+rVV10, the best at each charge that the defect held. A relaxation stops, often at its first step in the second functional, once it is predicted to gain under 4 meV more in the first or 8 meV in the second, and that gain is counted. One that runs out of steps may have up to 50 meV left. The size correction (after Kumagai and Oba) uses a static permittivity of 7.3 to 13.0 by axis.", "Only its likeliest places were calculated, so a lower one may have been missed. Only the nearest neighbours are listed, so longer bonds may be left out.", "The remaining notes are on the crystal's structure and ground state.", "Dy is calculated as trivalent, with its 4f electrons held in the core, so their moment and levels are left out. Its PAW file is pslibrary's, regenerated with an added f projector that was set by agreement with VASP.", "The gap in r²SCAN+rVV10 is usually too narrow, but the 4f levels that are left out, above all Pr's and Tb's, can really lie inside a wide gap, and make the real one narrower still."], "structure": {"cell": {"a": 4.036, "c": 22.828}, "sites": [["Rb", "3a", 0, 0, 0], ["Dy", "3b", 0, 0, 0.5], ["S", "6c", 0, 0, 0.2312]], "relaxed_in": "r²SCAN+rVV10", "starting_structure": "a measured one from the Crystallography Open Database"}, "values": {"host_band_gap_eV": 3.95, "stable_charges": [1, -1], "transition_levels": [{"charges": "+1/-1", "above_valence_band_eV": 2.61, "below_conduction_band_eV": 1.33}]}, "ground_state": {"method": "r²SCAN+rVV10", "program": "our DFT code", "energy_above_hull_meV_per_atom": 0, "magnetic_order_without_4f_moments": "none"}, "notes_on_the_results": {"notes": ["VASP then ran DD-RSH-CAM on four of the defect's structures and on the perfect cell, with the atoms held. Those are the states that were stable in r²SCAN or might become so, and the hybrid hasn't tested any other charge. The valence-band top is the perfect cell's highest level, moved by r²SCAN's step from its k-point to the true top, and the gap of 3.9 eV is DD-RSH-CAM's by our DFT code. The 4f electrons of Dy are held in the core, so any band edge, level or trapping that they would bring is left out. DD-RSH-CAM's share of exact exchange falls from 100% at short range to 22% at long range, which is the inverse of the crystal's electronic permittivity, and is half way between at 0.4 Å.", "As the Fermi level rises through the gap, the defect's charge goes from +1 to −1. (+1/−1) lies 2.61 eV above the valence-band top and 1.33 eV below the conduction-band bottom. It takes more than one electron at once (negative U), and there the charge 0 lies 0.62 eV higher.", "Counting from the valence-band top, the study from r²SCAN+rVV10's energies, in HSE06's gap of 3.2 eV, has (+1/−1) at 2.05 eV. That puts (+1/−1) 1.14 eV below HSE06's conduction-band bottom.", "At a charge of +1, it has 1 S at 1.33 Å. At a charge of −1, it has 1 Dy at 2.08 Å and 3 Rb at 2.62 Å."]}, "run_times": {"this_property": ["Our DFT code, r²SCAN DFPT permittivity and Born charges with their ground state (4 atoms, 100 k-points, 240-point k-mesh for the field's response in a reduced basis, 1,400-point k-mesh for the sum of the electric susceptibility): 2.0 min on 4 vCPUs (AMD EPYC).", "Our DFT code, RPA@r²SCAN dielectric matrix at one q-point with its ground state (4 atoms, 4 k-points, 964 empty bands, 150 eV screening cutoff): 6 s on 16 vCPUs (AMD EPYC).", "Our DFT code, DD-RSH-CAM single point (4 atoms, 100 k-points): 14 s on 16 vCPUs (AMD EPYC).", "Our DFT code, r²SCAN single point, 2 runs (4 atoms): 5 s (100 k-points) and 6 s (432 k-points) on 4 vCPUs (AMD EPYC).", "Our DFT code, r²SCAN single point with band energies, 3 runs (4 atoms): from 5 s (100 k-points, bands at 8 k-points) to 6 s (196 k-points, bands at 4 k-points) on 4 vCPUs (AMD EPYC), summing to 17 s.", "Our DFT code, HSE06 single point (4 atoms, 100 k-points): 11 s on 16 vCPUs (AMD EPYC).", "Our DFT code, r²SCAN DFPT Γ-point phonons, permittivity and Born charges with their ground state (4 atoms, 100 k-points, 240-point k-mesh for the field's response in a reduced basis, 1,400-point k-mesh for the sum of the electric susceptibility): 2.7 min on 4 vCPUs (AMD EPYC).", "pydefect, finite-size charge corrections, 17 runs: 2 to 3 s each on 4 vCPUs (AMD EPYC), summing to 36 s.", "Its runs, timed or not, include those on the perfect crystal, and the semilocal search for the defect's structures."]}}